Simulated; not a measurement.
{"step": "CNH2* → CNH* + H*", "face": "θ-CuAl₂(001)", "about": "Part of a network of reactions for the thermal atomic layer deposition of CuAl2 on itself. The slab was cut from the crystal at rev-vdW-DF2's lattice (a = 6.044, c = 4.870 Å), and is 7.1 Å thick, with its lowest 55% of atoms held and Al outermost. In rev-vdW-DF2 it had the lowest surface energy of 29 endings of 9 low-index faces that aren't polar, each in its smallest cell, at chemical potentials midway between those of the film's equilibria with its two neighbouring solids. In rev-vdW-DF2's tests of this slab with Cl, CO and an adatom, a finer k-mesh than the energies' moved an energy of adsorption by up to 0.07 eV (5.8%), a wider cell (where the site was the same) by 0.02 eV (1.8%), and more held layers by 0.10 eV (8.0%), where the percentages are of those energies' mean size. The film is taken to be this form of the crystal, though it may grow in another, or be amorphous.", "method": "Plane-wave PAW DFT in our DFT code. rev-vdW-DF2 made the structures and vibrations, from starts that learned potentials proposed, and r²SCAN+rVV10, optB88-vdW and RPBE are single points on those structures. optB88-vdW is close kin to rev-vdW-DF2, so their agreement shows little, and RPBE has no dispersion, so it binds large fragments too weakly. A star marks what is adsorbed. Each fragment is alone in its cell on a clean face, where a film that grows is crowded and rough. Energies are electronic, with no zero-point energy unless they say so. The slab is Al64Cu24, with its lowest 48 atoms held, in a cell of 1.46 nm² by 22.5 Å, with a dipole correction. Its k-mesh is 3×3 for structures and 3×3 for energies, which are extrapolated from a Gaussian smearing of 0.2 eV. Each energy had a search for lower electronic states. rev-vdW-DF2's also tested for a magnet, and the other methods have spin only where it found one. Wavenumbers are with the slab held still, so by the reduced mass the stretch of a bond to one of its atoms is too low, by up to about half where that atom is much the lighter. Reactants and products are each at their lowest found, and apart, from runs that aren't among those timed here. Atoms count as bonded within 1.22 times the sum of their covalent radii plus 0.1 Å, and hollows of different stacking aren't told apart.", "search": "The learned potential PET-MAD began 18 scans and 40 guesses with the bonds half made, and refined the lowest, which it also tried at 24 other places. Another learned potential climbed from 32 copies of the lowest tops. DFT tried 2 of the lowest paths, and a lower one may exist. Moves between sites and conformers are taken to be faster than the step. One calculator jumped between all these structures, which is the likely cause of any warning on its trajectory's energy.", "known_errors": ["Against 15 barriers of small molecules on Ru, Rh, Ir and NiAl, derived from measurements (three are those of functionals that match molecular beams, one of them RPBE), the mean absolute error was 0.41 eV (46% of the mean size) in rev-vdW-DF2, 0.50 (55%) in r²SCAN+rVV10, 0.35 (39%) in optB88-vdW and 0.16 (18%) in RPBE. On average rev-vdW-DF2 put the 7 from the gas 0.56 eV (77%) too low, the 5 splittings on the surface 0.29 eV (31%) too low and the 3 recombinations 0.28 eV (22%) too high. In rev-vdW-DF2, 29 differences between them of over 0.2 eV (0.87 on average) were 58% off, and 86% had the right sign. So rev-vdW-DF2 missed our pass mark (0.2 eV and 25%, with differences under 50% off and 85% right in sign). RPBE met it. Trends between faces are barely tested. No measured case had a halogen, a precursor or a large ligand, or was on Mo or a silicide.", "A random 162 steps were searched again on PET-MAD alone, about three times as hard and from another seed. In rev-vdW-DF2 its top was over 0.1 eV lower (about 14% of a typical barrier) in 24, and that much higher in 11. Only 10 of the lower ones were converged saddles that lead to the products, and those were at most 0.5 eV lower.", "As a test of the program alone, VASP made r²SCAN+rVV10 single points on the same structures for 1099 steps of smaller fragments without spin. Its barriers differed from our DFT code's by a mean 0.004 eV (0.6% of their mean size), and by at most 0.03."], "outcome": "The top is a saddle that was converged on DFT's forces, with a negative curvature along its mode. DFT relaxations from its two sides gave the structures before and after it. Those could stop at 0.05 eV/Å, so either may be a shelf and no true minimum.", "top_above_the_reactants_eV": {"rev-vdW-DF2": 1.18, "r²SCAN+rVV10": 1.37, "optB88-vdW": 1.2, "RPBE": 1.36, "range": "0.19 eV, 15% of their mean size (0.19 eV without RPBE)"}, "reaction_energy_eV": {"rev-vdW-DF2": 0.07, "r²SCAN+rVV10": 0.27, "optB88-vdW": 0.0, "RPBE": 0.19, "range": "0.27 eV, 204% of their mean size (0.27 eV without RPBE)", "signs": "too near zero to tell"}, "rates": {"about": "By transition-state theory, at kT/h over the highest in free energy of the top and the two sides, with no tunnelling, diffusion or count of equivalent paths. Where two fragments meet, a constant is per site, and is to be multiplied by both coverages. The adsorbate's atoms vibrate harmonically on a rigid slab, with imaginary modes and those under 50 cm⁻¹ raised to that, which understates the entropy of what is loosely bound.", "°C": [200, 300, 400], "forward": {"rev-vdW-DF2_zero_point_change_to_the_top_eV": -0.22, "rev-vdW-DF2_prefactor_over_the_top_at_300_°C_per_s": "7.4e+12", "log10_rate_constant_per_s": {"rev-vdW-DF2": [2.6, 4.4, 5.7], "r²SCAN+rVV10": [0.6, 2.8, 4.4], "optB88-vdW": [2.3, 4.2, 5.6], "RPBE": [0.7, 2.9, 4.4], "range": [2.0, 1.6, 1.3], "range_without_RPBE": [2.0, 1.6, 1.3]}}, "backward": {"rev-vdW-DF2_zero_point_change_to_the_top_eV": -0.05, "rev-vdW-DF2_prefactor_over_the_top_at_300_°C_per_s": "8.6e+12", "log10_rate_constant_per_s": {"rev-vdW-DF2": [1.5, 3.6, 5.0], "r²SCAN+rVV10": [1.7, 3.7, 5.1], "optB88-vdW": [0.6, 2.8, 4.3], "RPBE": [1.0, 3.1, 4.6], "range": [1.1, 0.9, 0.8], "range_without_RPBE": [1.1, 0.9, 0.8]}}}, "in_rev-vdW-DF2": {"apart": {"CNH2*": "C to 3 Al; N to 1 Al", "CNH*": "C to 3 Al and 1 Cu; N to 2 Al", "H*": "H to 1 Al"}, "along_the_path": {"before": {"eV_against_the_top_on_the_structures_mesh": -0.92, "parting_N2–H3_Å": 1.03, "bonded": "C to 2 Al and 1 Cu; N to 1 Al"}, "top": {"eV_against_the_top_on_the_structures_mesh": 0.0, "parting_N2–H3_Å": 1.63, "bonded": "C to 2 Al and 1 Cu; N to 1 Al; H to 1 Al"}, "after": {"eV_against_the_top_on_the_structures_mesh": -0.56, "parting_N2–H3_Å": 2.77, "bonded": "C to 2 Al and 1 Cu; N to 1 Al; H to 1 Al"}}, "at_the_top": {"bonds_to_the_slab_Å": {"C1–Al(s)": [1.99, 2.04], "C1–Cu(s)": [2.04], "N2–Al(s)": [1.94], "H3–Al(s)": [1.74]}, "own_bonds_Å": {"C1–N2": 1.42, "N2–H4": 1.03}, "bader_charge_e": -2.37, "bader_charges_e": {"C1": -1.08, "N2": -1.25, "H3": -0.4, "H4": 0.37}, "work_function_eV": {"clean": 4.06, "with_it": 3.91}, "d_band_centre_of_the_bonded_atoms_when_clean_eV": -3.8, "largest_move_of_a_slab_atom_Å": 0.45, "wavenumbers_cm-1": "933i 287 323 365 433 477 568 714 1033 1159 1205 3345", "structure_Å": "C1 0.00 0.00 0.87; N2 -1.02 -0.62 1.63; H3 -2.27 0.42 1.52; H4 -0.86 -0.70 2.64; Cu(s) -0.65 0.08 -1.07; Al(s) 0.38 1.94 0.36; Al(s) 1.62 -0.89 0.13; Al(s) -1.61 -1.90 0.29; Al(s) -2.78 1.26 0.09"}}, "run_times": ["a search for a fragment's poses with the learned potential PET-MAD (92 atoms): 140 s on 16 vCPUs (AMD EPYC).", "a search for a step's saddles with the learned potential PET-MAD (92 atoms): 634 s on 16 vCPUs (AMD EPYC).", "rev-vdW-DF2 search for a saddle and its ends in our DFT code, with the learned potential PET-MAD choosing the steps (92 atoms): 833 s on 16 vCPUs (AMD EPYC).", "rev-vdW-DF2 relaxation of a slab in our DFT code (88 atoms): 45 s on 16 vCPUs (AMD EPYC).", "rev-vdW-DF2 single point on a slab in our DFT code, with a search for lower electronic states, 3 runs (88 to 92 atoms): 23 to 234 s each on 16 vCPUs (AMD EPYC).", "r²SCAN+rVV10 single point on a slab in our DFT code, with a search for lower electronic states, 2 runs (88 to 92 atoms): 96 to 124 s each on 16 vCPUs (AMD EPYC).", "optB88-vdW single point on a slab in our DFT code, with a search for lower electronic states, 2 runs (88 to 92 atoms): 29 to 62 s each on 16 vCPUs (AMD EPYC).", "RPBE single point on a slab in our DFT code, with a search for lower electronic states, 2 runs (88 to 92 atoms): 28 to 44 s each on 16 vCPUs (AMD EPYC).", "searches for saddles and their ends with a learned potential, and not DFT (92 atoms): 21 s on one shared H100.", "rev-vdW-DF2 force constants of an adsorbate by finite differences in our DFT code (92 atoms): 603 s on 16 vCPUs (AMD EPYC)."]}